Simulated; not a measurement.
{"film": "amorphous InGaZnO₄ of low density (5.53 g/cm³)", "defect": "one added H", "method": "Plane-wave PAW DFT in VASP 6.6.1, with the potentials In_d, Ga_d_GW, Zn, O and H, at 450 eV, in a periodic amorphous cell of about 72 metal atoms, made self-consistent at the one k-point (¼, ¼, ¼). Each run begins with a rough one in PBEsol, which in a charged cell gives a BRMIX warning, as it starts from neutral atoms. Every run is a single point at a structure that r²SCAN relaxed in our DFT code, in a cell that a learned potential had quenched. A defect's structure is a minimum from a search about one site. It needn't be the lowest there, nor its charge the stable one. The cell has one defect for about 100 O, and a uniform background cancels any charge. Its O are matched to the perfect film's by the least movement, which also names any vacant site, and a distance from the defect is from the nearest of that site and its H. r²SCAN and LAK are meta-GGAs, and HSE06 is a screened hybrid. A shift is a core electron's binding energy, as XPS sees it, less its element's mean in the perfect cell. An initial-state shift has no hole, and is that of the depth of r²SCAN's 1s level, for the metals too. A shift with the hole comes from the cost in total energy of taking an electron from one atom's O 1s, In 3d, Ga 2p or Zn 2p shell and out of the cell, while the valence electrons relax, without spin, and the atoms and the other core electrons are held. That cost less the 1s level's depth is set against its mean over eight O, or two atoms of that metal, drawn at random from the perfect cell, and the difference is added to the initial-state shift. A defect's cell is aligned with the perfect one on the levels of the half of the atoms that lie furthest from the defect. The atoms described are any hydroxyl's O, the nearest metal to any H on metal and, where electrons are trapped, the nearby metal or pair of metals whose spheres gain most s electrons in r²SCAN. Beside an H, those must also match the metals that hold the electrons in our DFT code. If that leaves no O or no metal, the most changed one is added, which is that within 4 Å whose 1s level the defect moves most, up or down. In, Ga and Zn count as bonded to O within 2.65, 2.35 and 2.5 Å, and to H within 2.45, 2.2 and 2.25, and H to O within 1.3.", "film's_making": "The film is modelled by 8 cubic, periodic and stoichiometric cells of 168 atoms, with no surface and no hydrogen of their own. A learned potential cooled each from a melt, at 10 K/ps from 1,900 to 700 K, in a swollen box that it then released, which left it less dense, with wider voids. r²SCAN relaxed the cells to zero pressure, though a cube keeps a shear stress of about 1 GPa, and aged them: it put a vacancy (neutral, and +2) or a proton at each O, or a hydride beside each metal atom, relaxed, undid that and relaxed again, and kept any form that was over 0.04 eV lower with no O–O or metal–metal bond. A wider search can still find lower ones. A sputtered or ALD film isn't made so, and its structure may differ.", "known_errors": "An initial-state shift can have the wrong sign beside a defect: in our first 450 or so defects, r²SCAN's hole added 0.4 to 1.0 eV at a hydroxyl, and took 0.3 to 1.0 eV from a metal with trapped electrons, 0.2 ± 0.1 from a hydride's metal and 0.1 ± 0.2 from an O beside a vacancy. Beside a charged defect that was alone, with no free carriers, the shifts would be roughly 0.2 eV higher for each positive charge and lower for each negative one, which can be 100% of them, and that isn't added. The few drawn atoms leave the zero of the shifts with a hole unsure by about 0.04 eV, or 8% of a shift of 0.5 eV. In five defects' cells, a cutoff of 600 eV or four k-points moved r²SCAN's shifts by at most 0.01 eV, or 2% of their mean size. Between gases, such shifts were within about 5% of those of PySCF with all electrons, though each metal had only two or three gases. No larger cell was tried, and no second code has repeated a film.", "lab_check": "Against hydroxyls' measured O 1s shifts in eight crystalline hydroxides and oxyhydroxides, r²SCAN's were 14% (0.16 eV) off on average, mostly too small, which passes our bar of 25%. LAK's and HSE06's were 12% off. In amorphous InGaZnO₄, ZnGa₂O₄ and ZnAl₂O₄, seven separations of O 1s from a metal's line, less the same in that metal's own oxide, were 92% (0.23 eV) off in r²SCAN, which misses that bar, though the sources themselves scatter by 0.1 to 0.3 eV. The shifts of metal–metal bonds in GaSe and InSe had the right sign and were 33% too small, but are too few for a test. No shift at a vacancy or a hydride was checked.", "series": "XPS shifts: added H atoms in amorphous InGaZnO₄ of low density (5.53 g/cm³)", "cell": {"name": "cell 7, site 147", "atoms_with_no_defect": "In24 Ga24 Zn24 O96", "side_Å": 13.14, "film's_density_g/cm³": 5.53}, "charge": "−1", "hydrogen_is": "a hydroxyl", "atoms_within_4_Å_of_the_defect_or_described_below,_by_their_numbers_in_this_cell,_xyz_in_Å": "H 168: 0.00 0.00 0.00; O 123: -0.96 0.01 0.20; O 124: 1.49 -0.78 -0.46; Zn 68: -1.12 0.82 1.99; In 3: -0.39 -2.22 1.02; In 19: 1.11 0.45 -2.22; In 8: -1.99 -0.51 -1.66; O 89: 0.68 2.25 -1.20; Ga 36: 2.86 0.31 0.31; O 87: -0.34 -0.86 -2.88; O 112: -0.65 -0.97 2.84; O 129: -1.68 -2.55 -0.93; Zn 51: -1.10 2.90 -1.38; O 85: -2.31 1.51 -2.11; O 160: 2.72 0.95 1.95; O 147: -0.18 2.23 2.76; O 81: 3.10 1.12 -1.34; In 21: 2.72 -2.54 -0.69; O 72: -3.12 0.65 2.12", "about_this_form": ["In r²SCAN this form's highest filled level lies over the conduction edge or within 0.3 eV of it, so in a larger cell the band may take its electrons.", "Its H is bonded as at charge +1, and metals nearby trap the two further electrons. Except in Ga-rich films with no In, such forms nearly always lie over their site's form at +1 in HSE06, even with the Fermi level at the conduction edge."], "atoms": [{"line": "O 1s of atom 123", "is": "a hydroxyl's O", "neighbours_(and_how_many_O_each_metal_has)": "Zn at 1.97 Å (4 O), In at 2.19 Å (5 O), In at 2.43 Å (4 O); H at 0.981 Å", "from_the_defect_Å": 0.98, "in_the_perfect_film": "Zn at 1.92 Å (4 O), In at 2.14 Å (5 O), In at 2.20 Å (6 O), In at 2.37 Å (6 O)", "moved_from_there_Å": 0.29, "initial-state_shift_in_r²SCAN_eV": 0.89, "of_which_the_change_from_the_perfect_film_eV": 0.98, "shift_with_the_hole_eV": {"r²SCAN": 1.38, "LAK": 1.5, "HSE06": 1.31}}, {"line": "In 3d of atom 3", "is": "a metal with a share of the trapped electrons", "neighbours": "O at 2.22, 2.31, 2.36 and 2.43 Å; nearest metal Zn at 2.96 Å", "from_the_defect_Å": 2.47, "in_the_perfect_film": "O at 2.14, 2.20, 2.20, 2.24, 2.27 and 2.32 Å; nearest metal Zn at 3.03 Å", "moved_from_there_Å": 0.41, "s_electrons_gained_in_r²SCAN": 0.26, "initial-state_shift_in_r²SCAN_eV": 0.34, "of_which_the_change_from_the_perfect_film_eV": 0.04, "shift_with_the_hole_eV": {"r²SCAN": -0.91, "LAK": -0.86, "HSE06": -1.16}}], "other_atoms_within_4_Å": {"columns": "the atom (and its neighbours), its distance from the defect in Å, its initial-state shift in r²SCAN, and the change in that from the perfect film, in eV", "rows": ["O 124 (In2Ga, was In3Ga) 1.74 0.37 -0.19", "Zn 68 (4 O) 2.43 0.25 -0.02", "In 19 (5 O, was 6 O) 2.52 0.41 -0.06", "In 8 (5 O) 2.64 0.23 0.16", "O 89 (InGaZn) 2.65 -0.55 -0.02", "Ga 36 (4 O) 2.90 0.08 -0.14", "O 87 (In2Ga) 3.03 0.32 0.14", "O 112 (In2GaZn) 3.07 0.27 0.04", "O 129 (In3Zn) 3.19 0.11 0.02", "Zn 51 (4 O) 3.40 -0.07 -0.05", "O 85 (In2Zn) 3.48 -0.21 -0.04", "O 160 (GaZn2) 3.48 -0.05 -0.04", "O 147 (GaZn2) 3.55 -0.16 0.05", "O 81 (InGa3) 3.56 0.17 -0.23", "In 21 (5 O) 3.79 -0.01 0.10", "O 72 (In2Zn2) 3.83 0.49 -0.02"]}, "initial-state_shifts_in_r²SCAN_of_the_cell's_95_O_other_than_a_hydroxyl's": {"mean_change_from_the_perfect_film_of_the_10_within_4_Å_eV": -0.03, "greatest_eV": {"here": 0.67, "at_the_same_sites_in_the_perfect_film": 0.65}, "number_over_+0.8_eV": {"here": 0, "at_the_same_sites_in_the_perfect_film": 0}}, "rough_addition_to_the_shifts_beside_the_defect_if_it_were_alone,_with_no_background_or_free_carriers,_as_a_point_charge_in_the_film's_calculated_static_permittivity_eV": -0.23, "mean_seconds_for_one_hole_on_16_vCPUs,_with_the_last_two_starting_from_r²SCAN's_orbitals": {"the start in PBEsol": 256, "r²SCAN": 468, "LAK": 588, "HSE06": 2905}, "run_times": ["r²SCAN ground state, with core levels and field gradients, in VASP, 2 runs (168 to 169 atoms): 644 to 681 s each on 16 vCPUs (Intel Xeon).", "single points with a core hole in r²SCAN, then LAK, then HSE06, in VASP, 2 runs (169 atoms): 4,015 to 4,424 s each on 16 vCPUs (AMD EPYC, Intel Xeon).", "LAK ground state, with core levels and field gradients, in VASP (169 atoms): 918 s on 16 vCPUs (AMD EPYC).", "HSE06 ground state, with core levels and field gradients, in VASP (169 atoms): 2,290 s on 16 vCPUs (AMD EPYC)."]}